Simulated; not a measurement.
{"formula": "C4H6F4Li2N2O11S4", "space_group": "P-1", "property": "refractive index and optical absorption", "method": {"name": "r²SCAN+rVV10 by independent particles, moved to HSE06's gap, without excitons, local fields, phonons or spin–orbit coupling", "program": "dft", "known_error": "In our tests on 54 crystals with direct gaps over 1.2 eV, it missed the refractive index measured below the gap by 3% on average, while Abbe numbers were about a quarter too high, and absorption near the edge was often only half the measured."}, "notes": ["Local fields would lower the index and the absorption most for light polarised perpendicular to its chains.", "Coordinates of k are in the reciprocal axes of the conventional cell.", "The remaining notes are on the crystal's structure and ground state.", "The gap in r²SCAN+rVV10 is typically 20 to 30% too narrow, by our tests."], "caution": "The crystal's structure or ground state is in some doubt; see the notes after the results.", "structure": {"cell": {"a": 7.267, "b": 9.204, "c": 12.681, "alpha": 77.43, "beta": 77.21, "gamma": 73.43}, "sites": [["Li", "2i", 0.0227, 0.5022, 0.3267], ["Li", "2i", 0.3714, 0.4198, 0.8151], ["C", "2i", 0.0577, 0.8658, 0.6526], ["C", "2i", 0.1735, 0.7224, 0.7085], ["C", "2i", 0.3379, 0.729, 0.7642], ["C", "2i", 0.4852, 0.1226, 0.1934], ["N", "2i", 0.14, 0.7555, 0.0115], ["N", "2i", 0.5022, 0.3201, 0.484], ["H", "2i", 0.0175, 0.0599, 0.2865], ["H", "2i", 0.0461, 0.1583, 0.3868], ["H", "2i", 0.154, 0.9279, 0.5934], ["H", "2i", 0.3463, 0.1868, 0.2328], ["H", "2i", 0.488, 0.8284, 0.893], ["H", "2i", 0.4917, 0.0012, 0.2049], ["S", "2i", 0.0739, 0.2484, 0.9906], ["S", "2i", 0.2254, 0.7234, 0.1192], ["S", "2i", 0.291, 0.2979, 0.5021], ["S", "2i", 0.3822, 0.7103, 0.4184], ["O", "2i", 0.0964, 0.2311, 0.1016], ["O", "2i", 0.1641, 0.6092, 0.2051], ["O", "2i", 0.1505, 0.5943, 0.7162], ["O", "2i", 0.1637, 0.3404, 0.5997], ["O", "2i", 0.1457, 0.365, 0.911], ["O", "2i", 0.2076, 0.6607, 0.4588], ["O", "2i", 0.2213, 0.3484, 0.3999], ["O", "2i", 0.3608, 0.8679, 0.754], ["O", "2i", 0.4292, 0.7163, 0.0908], ["O", "2i", 0.4332, 0.6126, 0.8117], ["O", "2i", 0.5031, 0.3257, 0.6841], ["F", "2i", 0.1328, 0.8783, 0.1678], ["F", "2i", 0.201, 0.0932, 0.9505], ["F", "2i", 0.3251, 0.1175, 0.5207], ["F", "2i", 0.3135, 0.8926, 0.3957]], "relaxed_in": "r²SCAN+rVV10", "starting_structure": "a measured one from the Crystallography Open Database"}, "values": {"refractive_index_at_long_wavelengths": 1.53, "electronic_permittivity": 2.35, "refractive_index_at_589_nm": 1.55, "refractive_index_at_589_nm_by_polarisation": {"at 52° from c": 1.51, "at 49° from b": 1.55, "at 23° from a": 1.57}, "birefringence_at_long_wavelengths": 0.064, "birefringence_at_589_nm": 0.067, "abbe_number": 65, "onset_of_direct_absorption_at_1_per_μm_eV": 5.8, "onset_above_band_gap_eV": 0.49, "onset_of_direct_absorption_at_10_per_μm_eV": 6.13, "direct_absorption_at_589_nm_per_μm": 0, "efficiency_of_an_ideal_solar_cell_0.5_μm_thick_by_direct_absorption_percent": 0.0}, "ground_state": {"method": "r²SCAN+rVV10", "program": "dft", "energy_above_hull_meV_per_atom": 274, "magnetic_order": "none"}, "notes_on_the_results": {"notes": ["Every transition is moved up by 1.40 eV, which makes the least direct gap 5.30 eV, as in HSE06. That is also its band gap.", "The transition across r²SCAN+rVV10's least direct gap, at the zone-boundary point k = (0, 0, 0.5), is forbidden or nearly so: its Kane energy 2|p|²/m is under 0.01 eV. The first transition at that point whose mean Kane energy is 1 eV or more lies 2.39 eV higher.", "Direct absorption that is under 1 per μm, but can still matter in a thick piece, begins at the least direct gap of 5.30 eV.", "Some polarisation reaches 1 per μm at 5.55 eV, and each has done so by 6.72 eV. But they don't all reach it at once until 7.87 eV.", "Up to 12 eV, the mean ε₂, smoothed by 0.1 eV, has 6 peaks, of which the lowest in energy and the most prominent are 0.42 at 6.2 eV, 0.91 at 7.7 eV, 1.5 at 9.1 eV and 2.5 at 11.2 eV.", "The onsets share the error of HSE06's gap. In our tests on crystals other than halides to which it gave 4 to 6 eV, HSE06 missed 14 measured band gaps by 0.4 eV on average, nearly always too narrow, and 28 edges of absorption by as much, either way.", "The remaining notes are on the crystal's structure and ground state.", "The crystal's relaxation moved far from the starting structure.", "Its volume ends 7% smaller than in the measured structure from which it began. The calculation leaves out thermal and zero-point expansion."]}, "run_times": {"this_property": ["HSE06 single point with band energies (66 atoms, 8 k-points, bands at 5 k-points): 45 s on 32 vCPUs (AMD EPYC).", "r²SCAN+rVV10 single point with independent-particle optics (66 atoms, 24 k-points, 12-point k-mesh for the optics, 333 bands, k·p interpolation between the k-points): 61 s on 16 vCPUs (AMD EPYC).", "r²SCAN+rVV10 single point with independent-particle optics (66 atoms, 24 k-points, 1 k-point for the optics, 106 empty bands): 51 s on 16 vCPUs (AMD EPYC).", "Together these used 54 vCPU-minutes."]}}